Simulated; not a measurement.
{"title": "A matched pair for the selective deposition of Ru: Ru(EtCp)(NC₄H₄), with SiMe₂(NMe₂)₂ as the inhibitor, on Ru(0001) and on SiO₂", "precursor": "Ru(EtCp)(NC₄H₄) [(ethylcyclopentadienyl)(pyrrolyl)ruthenium]", "inhibitor": "SiMe₂(NMe₂)₂ [bis(dimethylamino)dimethylsilane]", "co-reactant": "H₂ [hydrogen]", "series": ["Selective deposition: each precursor, after SiMe₂(NMe₂)₂ [bis(dimethylamino)dimethylsilane], on two surfaces. The first is bare Ru(0001), and the second is amorphous SiO₂ with 4.1 OH per nm²", "Selective deposition: Ru(EtCp)(NC₄H₄) [(ethylcyclopentadienyl)(pyrrolyl)ruthenium], after each inhibitor, on two surfaces. The first is bare Ru(0001), and the second is amorphous SiO₂ with 4.1 OH per nm²"], "method": "Plane-wave PAW DFT, on periodic slabs. Learned potentials quenched any glass and proposed the poses and paths, and r²SCAN+rVV10 refined the lowest, so it gives the structures, bond lengths and charges. The other functionals' energies are single points on those structures, with hybrids only where the slab has a gap. A lower pose or path may exist, and only a few sorts of first reaction were searched. On a layer those were up to three sorts at what is left of the surface, and one attack on the inhibitor.", "known_errors": "Such calculations failed our test of whether they predict a measured selectivity. A kinetic rule, which we fixed beforehand, turned their energies into a call of growth on one surface, on the other, or with no selectivity. It was right for 22 of 50 published cases (44%), where always saying “no selectivity” is right for 25. Of the 25 selective cases it got 6 and had 3 backwards, and it called 9 of the other 25 selective. Where all the functionals agreed it was right for 19 of 38. On 24 further cases it got 11, as does that same guess. This tests the slabs, the energies and that rule together, and says nothing of any one energy's accuracy. The simpler comparisons of rates that are given here weren't tested themselves, and neither they nor the methods' agreement should be read as a forecast of whether or where a film grows. Each surface is one small, ideal patch, which is taken to stay as it is. A rate is that of the most reactive site that was found, however scarce, so a face with few such sites can seem as reactive as one with many. Steps, grain boundaries, dirt, later reactions, the precursor's decomposition in the gas and the growth of nuclei are left out, so a ratio of first steps' rates isn't a film's selectivity. This method's transition states missed our check against measurements: r²SCAN+rVV10 put 18 of 19, mostly of small molecules on silicon and metals, lower against the gas than experiments do, and was off by 0.38 eV on average (76% of their mean size, or 3.7 decades in a rate at 250 °C), and rev-vdW-DF2 by 0.30 eV (59%). A second check judged r²SCAN+rVV10's mean errors by pass marks that we fixed beforehand. Its measurements are mostly of small molecules, and its desorptions mostly of weakly bound ones, near 200 K. The 55 free-energy barriers to desorption from metals were 22% off, mostly too high, which passes, but is no better than guessing one value for all (rev-vdW-DF2 was 30% off, mostly too low, and misses). Without Au and Ag r²SCAN+rVV10's error is 32%, which would miss. The 31 on bare oxides and graphite were 18% off, which passes (rev-vdW-DF2 was 29% off, and misses). The 20 prefactors of desorption were 1.5 decades off, mostly too high, which only just passes, but is no better than guessing one value for all. The 16 free-energy barriers to a first reaction on metals were 26% off, mostly too low, which misses (rev-vdW-DF2 was 26% off, mostly too low, and misses). The 14 free-energy barriers to a layer's decomposition on metals were 51% off, mostly too high, which misses, and is no better than guessing one value for all (rev-vdW-DF2 was 50% off, and misses). The worst was four times too high, in a perfect layer that left its fragments no free site, and 3 more layers gave no value. The 10 chances that a precursor reacts at a collision were 4.2 decades off, too high in 8, which misses, and is no better than guessing one value for all (rev-vdW-DF2 was 4.0 decades off, too high in 8, and misses). About half of those references are our estimates from the dose that saturates a face, whereas the calculation is for its best site. The 12 chances that H₂ or CH₄ reacts at a collision with a metal were 1.6 decades off, too high in 12, which passes (rev-vdW-DF2 was 1.0 decades off, too high in 10, and passes). The 43 full layers' densities were 27% off, which misses. On metals the outcome was right for 42 of 43 molecules that react on heating, and 18 of 27 that leave whole, which misses. Another 5 of its slowest cases hadn't ended. No rate was checked for a precursor of Mo, Ru or Hf, on a native oxide, or for any precursor on a layer. The SiO₂ slab isn't in its lowest form. The values here count from the slab as it was prepared, unless they say otherwise.", "definitions": "Energies are electronic ones, in eV, with no zero-point term. A binding energy, a top and a reaction energy count from the surface and the molecule apart, and are negative where they lie lower. A reaction's top is its highest saddle, or what stands in for one, and its products may lie higher still. Its barrier is that top above the whole molecule's bound state, as it's given. No barrier was searched between that state and the gas or a path's start, so the desorption barrier is taken as the binding's size. A reaction's values are those of the site where its path was followed, and its product may lie lower at another. A table of the fastest reaction's rates takes each method's own fastest at each temperature. But on a layer each reaction's way in from the gas was followed too, and gives the top where it's the harder step. A layer's loss counts from the intact layer, with any co-reactant apart. It's that of one of the better-held molecules, so a weaker one may go sooner, and the last ones later. A method that has no value for it is given r²SCAN+rVV10's in the fates. Those and the uptakes are a freshly dosed layer's, before any co-reactant. A star marks what is bound to the surface, and ·H a molecule or ligand that has taken up a hydrogen.", "rates": {"about": "Rates are by transition-state theory, from each named method's energies on r²SCAN+rVV10's structures, with a value for each temperature. The spread is the range of the methods' logarithms. rev-vdW-DF2 and optB88-vdW are close kin, so their agreement shows little. Gases are ideal, with their translation, rigid rotation, symmetry number and spin. Calculated vibrations are r²SCAN+rVV10's harmonic ones, of the whole molecule and of the surface's light atoms that it engages. A small imaginary one counts as real, and any under 50 cm⁻¹ is raised to that. Estimated vibrations come from a rule of ours, which turns a gas's rigid motions into soft vibrations and is fitted to calculated ones, so their prefactors are only typical ones. On 919 calculated states, most of them outside that fit, it misses the free energy's thermal part by 12% on average (about 13-fold in a rate at 280 °C), and by far more with bulky ligands, so it's shifted to match a like calculated state where there is one. For a bulky precursor that is bonded or reacting on an insulator's layer, that shift instead comes from fits of ours to how tightly its structure is held, made on about 4,000 calculated states. With each face left out in turn, they miss those states' thermal part by 5% on average (about threefold in a rate at 250 °C). They're less sure in the most crowded states, and at a top that is no saddle. On a conductor's layer the same fits are used, and are less sure, since they were made on insulators. They're corrected there by half of their mean miss on the clean face, for that precursor or else for others. Every site is taken to cover 0.2 nm², to match the calculated one, to ignore its neighbours and to trap each molecule that strikes it while it's empty. Desorption follows from that by detailed balance. “At once” marks a constant over kT/h, about 10¹³ s⁻¹, where this theory fails and no spread is given. A reaction's rate is how fast an unreacted site is converted for good, if that were its only reaction. A product can fall back until its by-product leaves, or until a further step uses it up, which is assumed to take a second. Only the time that a site spends unreacted is counted, so a rate can exceed that step's. A layer's group that leaves as a molecule counts as lost only once it's in the gas. An H atom that splits off an arriving molecule on a metal is assumed not to return. The rate includes the wait for a molecule, so it can't exceed the collisions, and methods that all reach that limit may still differ on the barrier. Tunnelling, other conformers and a weakly bound molecule's free gliding are left out, so the spread isn't the whole error. These are single steps on an ideal face, and not rates of growth.", "celsius": [150, 250, 350], "pressures_Pa": {"inhibitor": 100, "co-reactant": 100}}, "surfaces": {"Ru(0001)": {"is": "bare Ru(0001)", "work_function_eV": {"r²SCAN+rVV10": 5.15}}, "SiO₂": {"is": "amorphous SiO₂ with 4.1 OH per nm²", "note": "This is one patch of 1.5 nm² of one glass, whose sites differ from each other and from other patches'. It has strained small rings, and hollows about 5 Å deep.", "slab's_band_edges_from_the_vacuum_eV": {"r²SCAN+rVV10": {"highest_filled": -8.15, "lowest_empty": -1.93}, "HSE06-D3(BJ)": {"highest_filled": -9.09, "lowest_empty": -1.75}}}}, "precursor_on_the_clean_surfaces": {"Ru(0001)": {"doubts": ["Some of these results are doubtful; see the notes after them."], "whole_molecule": {"held_by": "3 bonds between its Ru and the face's Ru, 1 bond between its N and the face's Ru and 4 bonds between its C and the face's Ru", "shortest_distances_Å": {"its Ru to the face's Ru": 2.59, "its N to the face's Ru": 2.06, "its C to the face's Ru": 2.23}, "its_most_stretched_bond": "Ru–C, by 99%", "bader_charge_of_the_bound_molecule_e": -0.42, "binding_energy_eV": {"r²SCAN+rVV10": -4.36, "rev-vdW-DF2": -3.93, "optB88-vdW": -3.88, "spread": "0.48 eV (11%)"}, "vibrations": "calculated", "desorption": {"log10_prefactor_per_second_at_250_C": 18.6, "log10_rate_constant_per_second": {"r²SCAN+rVV10": [-33.1, -23.2, -16.5], "rev-vdW-DF2": [-28.1, -19.1, -13.1], "optB88-vdW": [-27.4, -18.6, -12.6], "spread": [4.6, 3.9]}}}, "fastest_reaction_by_r²SCAN+rVV10_at_250_C": {"equation": "Ru(EtCp)(NC₄H₄) → C₁₁H₁₂NRu* + H*, by C–H scission", "doubts": ["Some of these results are doubtful; see the notes after them."], "sort": "scission of one of its C–H bonds", "lengths_at_its_top_Å": {"C–H, parting": 1.48}, "bader_charge_of_the_gas's_atoms_at_its_end_e": -0.92, "reaction_energy_eV": {"r²SCAN+rVV10": -4.1, "rev-vdW-DF2": -3.65, "optB88-vdW": -3.49, "spread": "0.61 eV (15%)"}, "vibrations": "calculated and estimated", "log10_prefactor_per_second_at_250_C": 13.3, "notes_on_the_results": {"doubts": ["By r²SCAN+rVV10 at 250 °C its H could return within a second, so its rate holds only if that H is carried off.", "On its path the molecule comes near its periodic image, so the values include that contact."]}}, "other_reactions": [{"equation": "Ru(EtCp)(NC₄H₄) → Ru(EtCp)* + NC₄H₄*", "doubts": ["Some of these results are doubtful; see the notes after them."], "r²SCAN+rVV10": {"reaction_energy_eV": -3.98}, "notes_on_the_results": {"doubts": ["At 250 °C its product mostly falls back.", "One of its bonds parts where no saddle was located, so its saddle is that of another stage.", "On its path the molecule comes near its periodic image, so the values include that contact."]}}], "notes_on_the_results": {"doubts": ["The bound molecule comes within 2.4 Å of its periodic image, so its energy includes that contact.", "The bound molecule has a bond far longer than in the gas (Ru–C, by 99%), so it's only loosely called whole. Its binding, and the barriers that count from it, are those of a molecule that has already opened or partly come apart."]}}, "SiO₂": {"cell": "1.45 nm², 101 atoms before the gas, 1×1 k-points and 540 eV", "whole_molecule": {"held_by": "2 hydrogen bonds between its N and the face's H", "shortest_distances_Å": {"its N to the face's H": 1.61}, "bader_charge_of_the_bound_molecule_e": 0.1, "binding_energy_eV": {"r²SCAN+rVV10": -1.49, "rev-vdW-DF2": -1.44, "optB88-vdW": -1.76, "HSE06-D3(BJ)": -1.63, "ωB97M-V": -1.49, "spread": "0.32 eV (21%)"}, "vibrations": "calculated", "desorption": {"log10_prefactor_per_second_at_250_C": 18.8, "log10_rate_constant_per_second": {"r²SCAN+rVV10": [2.0, 5.2, 7.4], "rev-vdW-DF2": [2.6, 7.8], "optB88-vdW": [-1.1, 2.7, 5.3], "HSE06-D3(BJ)": [0.4, 3.9, 6.3], "ωB97M-V": [2.0, 5.3, 7.4]}}}, "fastest_reaction_by_r²SCAN+rVV10_at_250_C": {"equation": "O–H* + Ru(EtCp)(NC₄H₄) → O–Ru(EtCp)* + pyrrole", "doubts": ["Its rate, and any one energy for its whole equation, let the by-product leave as the product takes its settled form, which has more bonds to the face. No barrier to that was searched for, so the rate is an upper limit."], "sort": "exchange of its NC₄H₄ with the face's O–H", "lengths_at_its_top_Å": {"O–H, parting": 1.65, "H–N, forming": 1.05, "Ru–O, forming": 2.64}, "reaction_energy_with_the_by_product_in_the_gas_eV": {"r²SCAN+rVV10": 0.42, "rev-vdW-DF2": 0.45, "optB88-vdW": 0.11, "HSE06-D3(BJ)": 0.37, "ωB97M-V": 0.42, "spread": "0.34 eV (81%)"}, "vibrations": "calculated", "log10_prefactor_per_second_at_250_C": 12.6, "notes_on_the_results": {"doubts": ["A path with a saddle 0.73 eV lower was passed over, for its poorer product or its other stages."]}}, "other_reactions": [{"equation": "O–H* + Ru(EtCp)(NC₄H₄) → O–Ru(NC₄H₄)* + EtCpH", "doubts": ["Its rate, and any one energy for its whole equation, let the by-product leave as the product takes its settled form, which has more bonds to the face. No barrier to that was searched for, so the rate is an upper limit.", "Some of these results are doubtful; see the notes after them."], "r²SCAN+rVV10": {"reaction_energy_with_the_by_product_in_the_gas_eV": 1.74}, "notes_on_the_results": {"doubts": ["Another proposed path, which might be lower, came to nothing in DFT."]}}]}}, "inhibitor_on_the_clean_surfaces": {"Ru(0001)": {"whole_molecule": {"held_by": "2 bonds between its N and the face's Ru", "shortest_distances_Å": {"its N to the face's Ru": 2.3}, "its_most_stretched_bond": "Si–N, by 4%", "bader_charge_of_the_bound_molecule_e": 0.05, "binding_energy_eV": {"r²SCAN+rVV10": -2.08, "rev-vdW-DF2": -1.63, "optB88-vdW": -1.66, "spread": "0.45 eV (22%)"}, "vibrations": "calculated", "desorption": {"log10_prefactor_per_second_at_250_C": 20.5, "log10_rate_constant_per_second": {"r²SCAN+rVV10": [-3.6, 1.0, 4.1], "rev-vdW-DF2": [1.7, 5.3, 7.8], "optB88-vdW": [1.4, 5.0]}}}, "fastest_reaction_by_r²SCAN+rVV10_at_250_C": {"equation": "SiMe₂(NMe₂)₂ → C₆H₁₇N₂Si* + H*, by C–H scission", "doubts": ["Some of these results are doubtful; see the notes after them."], "sort": "scission of one of its C–H bonds", "lengths_at_its_top_Å": {"C–H, parting": 1.42}, "bader_charge_of_the_gas's_atoms_at_its_end_e": -0.55, "barrier_eV": {"r²SCAN+rVV10": 0.23, "rev-vdW-DF2": 0.26, "optB88-vdW": 0.39, "spread": "0.16 eV (70%)"}, "top_eV": {"r²SCAN+rVV10": -1.84, "rev-vdW-DF2": -1.37, "optB88-vdW": -1.27, "spread": "0.57 eV (31%)"}, "reaction_energy_eV": {"r²SCAN+rVV10": -2.75, "rev-vdW-DF2": -2.23, "optB88-vdW": -2.15, "spread": "0.60 eV (22%)"}, "vibrations": "calculated", "log10_prefactor_per_second_at_250_C": 12.3, "notes_on_the_results": {"doubts": ["Its reaction energy is that of a lower form of the product, to which no way was calculated."]}}, "log10_rate_of_the_fastest_reaction_per_site_per_second": {"r²SCAN+rVV10": [5.3, 5.3, 5.2], "rev-vdW-DF2": [5.3, 5.3, 5.2], "optB88-vdW": [5.3, 5.3, 5.2], "spread": [0.0, 0.0, 0.0]}, "other_reactions": [{"equation": "SiMe₂(NMe₂)₂ → SiMe₂(NMe₂)* + NMe₂*", "r²SCAN+rVV10": {"reaction_energy_eV": -2.41}, "notes_on_the_results": {"doubts": ["At 250 °C its product mostly falls back."]}}]}, "SiO₂": {"cell": "1.45 nm², 101 atoms before the gas, 1×1 k-points and 540 eV", "whole_molecule": {"held_by": "2 hydrogen bonds between its N and the face's H", "shortest_distances_Å": {"its N to the face's H": 1.6}, "bader_charge_of_the_bound_molecule_e": 0.17, "binding_energy_eV": {"r²SCAN+rVV10": -1.3, "rev-vdW-DF2": -1.23, "optB88-vdW": -1.45, "HSE06-D3(BJ)": -1.28, "ωB97M-V": -1.21, "spread": "0.24 eV (18%)"}, "vibrations": "calculated", "desorption": {"log10_prefactor_per_second_at_250_C": 20.2, "log10_rate_constant_per_second": {"r²SCAN+rVV10": [8.5, 10.3], "rev-vdW-DF2": [6.5, 9.1, 10.9], "optB88-vdW": [3.9, 7.0, 9.1], "HSE06-D3(BJ)": [5.9, 8.6, 10.4], "ωB97M-V": [6.7, 9.3, 11.0]}}}, "fastest_reaction_by_r²SCAN+rVV10_at_250_C": {"equation": "O–H* + SiMe₂(NMe₂)₂ → O–SiMe₂(NMe₂)* + HNMe₂", "sort": "exchange of its NMe₂ with the face's O–H", "lengths_at_its_top_Å": {"O–H, parting": 1.95, "H–N, forming": 1.02, "Si–O, forming": 2.2}, "barrier_eV": {"r²SCAN+rVV10": 0.5, "rev-vdW-DF2": 0.55, "optB88-vdW": 0.45, "HSE06-D3(BJ)": 0.6, "ωB97M-V": 0.35, "spread": "0.25 eV (50%)"}, "top_eV": {"r²SCAN+rVV10": -0.8, "rev-vdW-DF2": -0.68, "optB88-vdW": -0.99, "HSE06-D3(BJ)": -0.69, "ωB97M-V": -0.86, "spread": "0.31 eV (39%)"}, "desorption_barrier_of_the_by_product_eV": {"r²SCAN+rVV10": 0.41, "rev-vdW-DF2": 0.37, "optB88-vdW": 0.54, "HSE06-D3(BJ)": 0.41, "ωB97M-V": 0.45, "spread": "0.17 eV (41%)"}, "vibrations": "calculated", "log10_prefactor_per_second_at_250_C": 11.3}, "log10_rate_of_the_fastest_reaction_per_site_per_second": {"r²SCAN+rVV10": [3.6, 2.3, 1.4], "rev-vdW-DF2": [2.3, 1.2, 0.4], "optB88-vdW": [4.6, 4.1, 2.9], "HSE06-D3(BJ)": [2.3, 1.2, 0.4], "ωB97M-V": [4.4, 2.9, 1.8], "spread": [2.3, 2.9, 2.5]}}}, "inhibitor_layers": {"Ru(0001)": {"form": "a layer of SiC₆H₁₇N₂ from SiMe₂(NMe₂)₂, held by C–Ru and N–Ru bonds (SiMe₂(NMe₂)₂ → SiC₆H₁₇N₂* + ½ H₂)", "molecules_in_the_cell": 3, "molecules_per_nm2": 1.9, "height_Å": 5.5, "bonds_to_the_face": {"C–Ru": {"for_each_molecule": 1.7, "mean_Å": 2.22}, "N–Ru": {"for_each_molecule": 1.3, "mean_Å": 2.29}}, "share_of_the_face_hidden_from_above": 0.93, "widest_opening_from_above_Å": 1.3, "widest_opening_with_one_missing_Å": 5.4, "energy_of_adding_the_first_eV": {"r²SCAN+rVV10": -2.2, "rev-vdW-DF2": -1.79, "optB88-vdW": -1.77, "spread": "0.43 eV (20%)"}, "loss_by_heat": {"equation": "C₆H₁₇N₂Si* → CH₂* + C₅H₁₅N₂Si*", "doubts": ["Only the scission of one of each molecule's Si–C bonds was searched. Its other bonds may part far sooner.", "Some of these results are doubtful; see the notes after them."], "top_eV": {"r²SCAN+rVV10": 0.22, "rev-vdW-DF2": 0.22, "optB88-vdW": 0.38, "spread": "0.16 eV (73%)"}, "reaction_energy_eV": {"r²SCAN+rVV10": -0.59, "rev-vdW-DF2": -0.53, "optB88-vdW": -0.32, "spread": "0.27 eV (46%)"}, "vibrations": "calculated and estimated", "log10_rate_of_crossing_its_top_per_molecule_per_second": {"r²SCAN+rVV10": [10.8, 11.1, 11.4], "rev-vdW-DF2": [10.8, 11.2, 11.4], "optB88-vdW": [8.9, 9.6]}, "notes_on_the_results": {"doubts": ["By r²SCAN+rVV10 at 250 °C its product mostly falls back, so its rate of crossing is an upper limit on its decomposing by this path.", "In C₆H₁₇N₂Si* → CH₂* + C₅H₁₅N₂Si* nothing was followed to the gas. Its products were reached by no joined path, and may still lie far above their lowest places. So the molecule may decompose nearly as fast as it crosses that top.", "Its reaction energy is that of a lower form of the product, to which no way was calculated."]}}, "loss_by_H₂": {"equation": "C₆H₁₇N₂Si* + H₂ → SiMe₂(NMe₂)₂ + H*", "doubts": ["Some of these results are doubtful; see the notes after them."], "top_eV": {"r²SCAN+rVV10": 0.23, "rev-vdW-DF2": 0.31, "optB88-vdW": 0.35, "spread": "0.12 eV (52%)"}, "reaction_energy_with_the_by_product_in_the_gas_eV": {"r²SCAN+rVV10": 0.63, "rev-vdW-DF2": 0.38, "optB88-vdW": 0.56, "spread": "0.25 eV (40%)"}, "vibrations": "calculated", "log10_rate_per_molecule_per_second": {"r²SCAN+rVV10": [0.7, 1.6, 2.1], "rev-vdW-DF2": [0.1, 0.9, 1.4], "optB88-vdW": [-0.5, 0.5, 1.1], "spread": [1.2, 1.1, 1.0]}, "notes_on_the_results": {"doubts": ["The layer is crowded, in that its weakest molecule gains 1.4 eV less than a lone one in r²SCAN+rVV10. Any one molecule's loss can relieve that, so a fast loss may only thin the layer."]}}}, "SiO₂": {"form": "a layer of SiC₄H₁₂N from SiMe₂(NMe₂)₂, held by Si–O bonds, in place of some of the face's H (SiMe₂(NMe₂)₂ + H* → SiC₄H₁₂N* + C₂H₇N)", "molecules_in_the_cell": 3, "molecules_per_nm2": 2.1, "height_Å": 3.8, "bonds_to_the_face": {"Si–O": {"for_each_molecule": 1.0, "mean_Å": 1.68}}, "share_of_the_face_hidden_from_above": 0.74, "widest_opening_from_above_Å": 4.0, "widest_opening_with_one_missing_Å": 6.1, "face's_protons_left_in_the_cell": {"O–H": 3}, "energy_of_adding_the_first_eV": {"r²SCAN+rVV10": -1.47, "rev-vdW-DF2": -1.4, "optB88-vdW": -1.56, "HSE06-D3(BJ)": -1.49, "ωB97M-V": -1.41, "spread": "0.16 eV (11%)"}, "loss_by_heat": {"equation": "C₄H₁₂NOSi* + H* → C₄H₁₃NOSi", "doubts": ["Some of these results are doubtful; see the notes after them."], "top_eV": {"r²SCAN+rVV10": 2.06, "rev-vdW-DF2": 1.89, "optB88-vdW": 1.96, "HSE06-D3(BJ)": 2.03, "ωB97M-V": 2.03, "spread": "0.17 eV (8%)"}, "reaction_energy_with_the_by_product_in_the_gas_eV": {"r²SCAN+rVV10": 2.52, "rev-vdW-DF2": 2.26, "optB88-vdW": 2.59, "HSE06-D3(BJ)": 2.54, "ωB97M-V": 2.56, "spread": "0.33 eV (13%)"}, "vibrations": "calculated", "log10_rate_per_molecule_per_second": {"r²SCAN+rVV10": [-11.2, -6.6, -3.4], "rev-vdW-DF2": [-4.9, -2.0], "optB88-vdW": [-10.5, -2.6], "HSE06-D3(BJ)": [-10.9, -6.3, -3.2], "ωB97M-V": [-10.9, -6.3, -3.2]}, "notes_on_the_results": {"doubts": ["Another proposed path, which might be lower, came to nothing in DFT.", "A path with a saddle 0.22 eV lower was passed over, for its poorer product or its other stages.", "The layer is crowded, in that its weakest molecule gains 0.5 eV less than a lone one in r²SCAN+rVV10. Any one molecule's loss can relieve that, so a fast loss may only thin the layer."]}}, "loss_by_H₂": {"equation": "C₄H₁₂NSi* + H₂ → C₄H₁₃NSi + H*", "doubts": ["Some of these results are doubtful; see the notes after them."], "top_eV": {"r²SCAN+rVV10": 2.58, "rev-vdW-DF2": 2.46, "optB88-vdW": 2.59, "HSE06-D3(BJ)": 2.54, "ωB97M-V": 2.76, "spread": "0.30 eV (12%)"}, "reaction_energy_with_the_by_product_in_the_gas_eV": {"r²SCAN+rVV10": 1.38, "rev-vdW-DF2": 1.21, "optB88-vdW": 1.52, "HSE06-D3(BJ)": 1.34, "ωB97M-V": 1.49, "spread": "0.31 eV (22%)"}, "vibrations": "calculated", "log10_rate_per_molecule_per_second": {"r²SCAN+rVV10": [-27.7, -21.8, -17.7], "rev-vdW-DF2": [-26.4, -20.7, -16.8], "optB88-vdW": [-27.9, -21.9, -17.8], "HSE06-D3(BJ)": [-27.3, -21.4, -17.4], "ωB97M-V": [-30.0, -23.6, -19.2], "spread": [3.6, 2.9, 2.4]}, "notes_on_the_results": {"doubts": ["The layer is crowded, in that its weakest molecule gains 0.5 eV less than a lone one in r²SCAN+rVV10. Any one molecule's loss can relieve that, so a fast loss may only thin the layer."]}}}}, "precursor_on_a_full_layer": {"Ru(0001)": {"note": "These take the layer as given, though r²SCAN+rVV10 doesn't show it to stay at 150 or 250 or 350 °C.", "cell": "1.57 nm², with 178 atoms in the slab and its layer, 2×2 k-points and a cutoff of 510 eV", "doubts": ["Some of these results are doubtful; see the notes after them."], "whole_molecule": {"held_by": "no bond or hydrogen bond, going by distances", "shortest_distances_Å": {"its H to an inhibitor's N": 2.41}, "height_of_its_Ru_above_the_undisturbed_layer's_highest_heavy_atom_Å": 1.7, "bader_charge_of_the_bound_molecule_e": -0.01, "binding_energy_eV": {"r²SCAN+rVV10": -0.76, "rev-vdW-DF2": -0.64, "optB88-vdW": -0.89, "spread": "0.25 eV (33%)"}, "vibrations": "estimated", "desorption": {"log10_prefactor_per_second_at_250_C": 18.0, "log10_rate_constant_per_second": {"r²SCAN+rVV10": [10.2, 11.7, 12.7], "rev-vdW-DF2": [11.7, 12.9, "at once"], "optB88-vdW": [8.6, 10.4, 11.6], "spread": [3.1, 2.5, null]}}}, "fastest_reaction_by_r²SCAN+rVV10_at_250_C": {"equation": "Ru(EtCp)(NC₄H₄) → C₁₁H₁₂NRu* + H*, by C–H scission", "doubts": ["Some of these results are doubtful; see the notes after them."], "sort": "scission of one of its C–H bonds", "lengths_at_its_top_Å": {"C–H, parting": 1.49}, "barrier_eV": {"r²SCAN+rVV10": 1.32, "rev-vdW-DF2": 1.52, "optB88-vdW": 1.69, "spread": "0.37 eV (28%)"}, "reaction_energy_eV": {"r²SCAN+rVV10": -0.03, "rev-vdW-DF2": 0.37, "optB88-vdW": 0.32, "spread": "0.40 eV"}, "vibrations": "estimated", "log10_prefactor_per_second_at_250_C": 10.9, "notes_on_the_results": {"doubts": ["By r²SCAN+rVV10 at 250 °C its H could return within a second, so its rate holds only if that H is carried off.", "Its saddle wasn't followed down to the reactants and the products."]}}, "log10_rate_of_the_fastest_reaction_per_site_per_second": {"r²SCAN+rVV10": [-9.0, -7.9, -7.1], "rev-vdW-DF2": [-12.8, -11.0, -9.7], "optB88-vdW": [-11.7, -10.3, -9.1], "spread": [3.8, 3.1, 2.6]}, "notes_on_the_results": {"doubts": ["The whole precursor also has a lower state between the inhibitors. In r²SCAN+rVV10 it lies at -1.12 eV from the gas, and a held structure on that way in at +0.97. The rates don't wait in it, and so may be too high where it's cool."]}}}, "precursor_on_a_layer_with_one_molecule_missing": {"Ru(0001)": {"note": "These take the layer as given, though r²SCAN+rVV10 doesn't show it to stay at 150 or 250 or 350 °C.", "cell": "1.57 nm², with 152 atoms in the slab and its layer, 2×2 k-points and a cutoff of 510 eV", "not_searched": ["No further reaction was searched, since in the learned potential the precursor reacts freely with the face itself."], "whole_molecule": {"held_by": "bonding of its N to the face's Ru", "shortest_distances_Å": {"its N to the face's Ru": 2.17}, "height_of_its_Ru_above_the_undisturbed_layer's_highest_heavy_atom_Å": -0.9, "bader_charge_of_the_bound_molecule_e": -0.06, "binding_energy_eV": {"r²SCAN+rVV10": -1.56, "rev-vdW-DF2": -1.31, "optB88-vdW": -1.57, "spread": "0.26 eV (17%)"}, "vibrations": "estimated", "desorption": {"log10_prefactor_per_second_at_250_C": 18.0, "log10_rate_constant_per_second": {"r²SCAN+rVV10": [0.1, 3.6, 5.9], "rev-vdW-DF2": [3.1, 6.0, 7.9], "optB88-vdW": [0.0, 3.4, 5.8], "spread": [3.1, 2.6, 2.1]}}}, "fastest_reaction_by_r²SCAN+rVV10_at_250_C": {"equation": "Ru(EtCp)(NC₄H₄) → Ru(EtCp)* + NC₄H₄*", "doubts": ["Some of these results are doubtful; see the notes after them."], "sort": "scission of its Ru–NC₄H₄ bond", "lengths_at_its_top_Å": {"Ru–N, parting": 2.15, "Ru–C, parting": 2.28}, "barrier_eV": {"r²SCAN+rVV10": 1.34, "rev-vdW-DF2": 1.29, "optB88-vdW": 1.37, "spread": "0.08 eV (6%)"}, "reaction_energy_eV": {"r²SCAN+rVV10": -2.58, "rev-vdW-DF2": -2.24, "optB88-vdW": -2.48, "spread": "0.34 eV (13%)"}, "vibrations": "estimated", "log10_prefactor_per_second_at_250_C": 12.7, "notes_on_the_results": {"doubts": ["Its saddle wasn't followed down to the reactants and the products."]}}, "log10_rate_of_the_fastest_reaction_per_site_per_second": {"r²SCAN+rVV10": [-2.8, 0.1, 0.4], "rev-vdW-DF2": [-2.3, -1.3, -1.3], "optB88-vdW": [-3.2, -0.2, 0.2], "spread": [0.9, 1.4, 1.7]}}}, "comparison": {"about": "These are calculated steps on ideal slabs, and no forecast of whether or where a film grows, even where the methods agree. A rule that we built on such steps called 22 of 50 published cases of selective deposition rightly (44%), where always saying “no selectivity” gets 25. What follows comes from the same states as the rates above. The precursor's uptake is how often an empty site gains it for at least a second. Where the bound molecule stays that long, every collision is assumed to count, less any that a calculated saddle before that state turns back. Otherwise it's the collisions times the chance of its likeliest reaction that leaves its central atom there. It has a range where a product can fall back or carry that atom off, or where the whole molecule, if it ignored its neighbours, would fill most sites but leaves within a second, as the further step that uses that state up takes a second or no time. Where r²SCAN+rVV10 has a by-product leave within that second, its calculated exit is the further step, and gives no range. By our own criterion the inhibitor stays where a lone molecule takes the layer's form within 100 s at 100 Pa, and then can't return to the gas within a second. A form that loses an H to a metal, or an acidic one to a bare metallic nitride's N or a metal's adsorbed O (whose hop to the metal is assumed), stays instead unless it's over 0.2 eV uphill in free energy, with that H adsorbed or gone as H₂ at 0.1 Pa, and always where we lack the H's energy. The layer is then taken to be complete, unless heat removes one of its molecules, or takes one over the top of a scission on a metal (other than a β hydrogen's), within a second, which may only thin it, and the precursor then has no rate. Nor has it where a form that wouldn't last crosses such a top, or loses one of two fragments other than H, sooner than it returns to the gas. Otherwise, where no form stays the surface is taken to be clean, though a few molecules may still break there, and where only another form does, whose layer wasn't calculated, the precursor has no rate. A layer is full by our own cut-off on what a further molecule gains, and a missing molecule's site is as it was before the inhibitor came. Further bonds, cross-links and reactions of a molecule's leftover ligands are left out, and only a few sorts of loss were searched. A form that has given off a by-product is assumed not to return, though on a hydroxylated oxide it might, by taking a neighbouring OH's proton.", "the_inhibitor's_fate": {"Ru(0001)": {"note": "These leave out a possible way of decomposing, which wasn't searched.", "r²SCAN+rVV10": ["thins or decomposes", "thins or decomposes", "thins or decomposes"], "rev-vdW-DF2": ["thins or decomposes", "thins or decomposes", "thins or decomposes"], "optB88-vdW": ["thins or decomposes", "thins or decomposes", "thins or decomposes"]}, "SiO₂": {"r²SCAN+rVV10": ["stays", "stays", "stays"], "rev-vdW-DF2": ["stays", "stays", "stays"], "optB88-vdW": ["stays", "stays", "stays"], "HSE06-D3(BJ)": ["stays", "stays", "stays"], "ωB97M-V": ["stays", "stays", "stays"]}}, "log10_of_the_precursor's_uptake_on_Ru(0001)_over_that_on_SiO₂": {"without the inhibitor": {"r²SCAN+rVV10": ["0.0 to 5.6", 4.6, 4.0], "rev-vdW-DF2": ["0.0 to 5.9", 4.8, 4.2], "optB88-vdW": [0.0, "0.0 to 1.6", 1.5], "spread": [5.9, 4.8, 2.7]}}, "at_250_C": {"the inhibitor": "By r²SCAN+rVV10, on Ru(0001) the inhibitor thins or decomposes, and on SiO₂ it stays. On Ru(0001) heat breaks up a better-held molecule of the layer in very roughly 10^-11 s (C₆H₁₇N₂Si* → CH₂* + C₅H₁₅N₂Si*, -0.6 eV), though its fragments may rejoin. What that leaves can differ from the calculated gap. On Ru(0001) H₂ removes a better-held molecule of the layer in about 10^-2 s (C₆H₁₇N₂Si* + H₂ → SiMe₂(NMe₂)₂ + H*, +0.6 eV), which may only thin it, as it's crowded. What that leaves can differ from the calculated gap. On SiO₂ one more molecule would still lower the free energy, by up to 0.5 eV, so a real layer may be denser, and may block better. On SiO₂ each of its molecules keeps a reactive group on its Si, whose further reactions are left out.", "without the inhibitor": "By r²SCAN+rVV10, on Ru(0001) the precursor binds by 4.4 eV and stays, and is assumed to be taken up at every collision, which is an upper limit, as any barrier on its way in is left out. On Ru(0001) its bound state already has a bond far longer than in the gas, and so is partly reacted. On SiO₂ the precursor is taken up by reacting (O–H* + Ru(EtCp)(NC₄H₄) → O–Ru(EtCp)* + pyrrole), at about 10^0 s⁻¹. On SiO₂ part of that reaction's way has no calculated top, so the rate may be too high. On SiO₂ that reaction may have an easier way than the one that is given, so the rate may be too low. Its calculated uptake is at least tenfold faster on Ru(0001) by r²SCAN+rVV10 and rev-vdW-DF2, but left undecided between the two by optB88-vdW. It's over 1 s⁻¹ on both by optB88-vdW."}}, "run_times": {"about": "Measured hours of all the calculations that this pair draws on, most of which other records share. A card is a GPU.", "programs": ["dft", "dft", "PET-MAD-S 1.6.0", "dft-python", "simple-dftd3 1.7"], "r²SCAN+rVV10": {"core_hours": 2026.39}, "rev-vdW-DF2": {"core_hours": 236.94}, "optB88-vdW": {"core_hours": 232.76}, "HSE06-D3(BJ)": {"core_hours": 66.82, "card_hours": 0.07}, "ωB97M-V": {"core_hours": 385.35, "card_hours": 0.12}, "searches, and other runs": {"core_hours": 802.75, "card_hours": 0.27}}}